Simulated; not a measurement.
{"formula": "LuIr", "space_group": "Pm-3m", "property": "relaxed structure and ground state", "method": {"name": "PBE", "program": "VASP 6.6.1", "in_general": "The crystal is relaxed with density functional theory in VASP, a plane-wave PAW code, using PBE, a GGA functional, with spin. DFT starts from a learned potential's guess (PET-MAD or PET-OMat) where that lies near the starting structure, and from the starting structure too where the guess goes far. A few collinear magnetic orders are tried wherever a moment survives, and the relaxation keeps the starting symmetry unless such an order lowers it. All this is at 0 K, for perfectly ordered crystals, without zero-point energy, spin–orbit coupling, a Hubbard U or long-range dispersion forces. VASP gives the energies, forces and stresses, and our own optimiser moves the atoms and the cell, with the stress corrected for the finite cutoff."}, "values": {"volume_Å3_per_atom": 19.03, "density_g_per_cm3": 16.02, "formation_energy_eV_per_atom": -0.882, "band_gap_eV": 0.0, "magnetic_order": "none"}, "structure": {"cell": {"a": 3.364}, "sites": [["Lu", "1a", 0, 0, 0], ["Ir", "1b", 0.5, 0.5, 0.5]], "relaxed_in": "PBE", "starting_structure": "a measured one from the Crystallography Open Database", "before_relaxation": {"space_group": "Pm-3m", "cell": {"a": 3.332}, "sites": [["Lu", "1a", 0, 0, 0], ["Ir", "1b", 0.5, 0.5, 0.5]]}}, "measured": ["Measured at an unlisted temperature: a = 3.332 Å (Dwight et al., Acta Crystallographica 18, 835, 1965; COD 2310895). The relaxed volume is 2.9% larger."], "notes_on_the_results": {"notes": ["Relaxed LuIr: space group Pm-3m, 2 atoms in the primitive cell, 19.03 Å³ per atom, 16.02 g/cm³", "Neighbours: Lu has 8 Ir at 2.91 Å and 6 Lu at 3.36 Å. Ir has 8 Lu at 2.91 Å and 6 Ir at 3.36 Å.", "Formation energy: −0.882 eV per atom, from hcp Lu (space group P6_3/mmc) and fcc Ir (space group Fm-3m).", "Magnetism: no moments. No lower state came from starting with parallel or opposed spins.", "Band gap (PBE): none, so it is a metal. The density of states at the Fermi level, averaged over about 0.1 eV, is 0.36 per eV per atom."]}, "run_times": {"this_calculation": ["VASP, PBE single point, 8 runs (light settings): from 9 s (2 atoms, 1,024 k-points) to 43 s (4 atoms, 512 k-points, spin-polarised) on 16 vCPUs, summing to 2.8 min.", "The learned potential PET-OMat, finite-difference Hessian to precondition DFT's relaxation, 2 runs (2 atoms): 7 to 9 s each on 4 vCPUs (AMD EPYC).", "VASP, PBE relaxation, 2 runs (2 atoms, 2 steps): 17 s (1,372 k-points) and 23 s (2,916 k-points) on 16 vCPUs.", "VASP, PBE single point with band energies (2 atoms, 1,024 k-points, bands at 118 k-points): 14 s on 16 vCPUs (Intel Xeon).", "Together these used 59 vCPU-minutes."]}}